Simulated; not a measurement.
{"formula": "YHfPd4Al2", "space_group": "P-6m2", "property": "electron–phonon coupling and superconductivity", "method": {"name": "Harmonic phonons and their coupling to the electrons by linear response in PBEsol, with spin–orbit coupling, and then the isotropic Eliashberg equations, with an assumed μ* of 0.13, the conventional value (arXiv:cond-mat/9604124), which we take at the phonons' root mean square energy", "program": "dft", "known_error": "In our tests on 11 heavy superconductors it gave 0.4 to 3.4 times the measured transition temperatures, and typically 0.8 times."}, "notes": ["The mesh of phonons stands for a supercell 13 Å wide. The electrons' smearing of 0.4 eV, with which the phonons were calculated, can hide a weak charge-density wave. For the sums over the Fermi surface, the phonons and their coupling were interpolated onto a much denser mesh.", "A transition temperature of zero means that none was found down to 0.1 K.", "Our own script gets the gap at 0 K, which is Δ and not 2Δ, from the isotropic transition by Mitrović's fit, the coherence length from that gap, and the penetration depth from λ and the plasma energy, as means over directions for a crystal without defects.", "It's in PBEsol since we don't run r²SCAN's linear response with spin–orbit coupling."], "caution": "Some of these results are doubtful; see the notes after them.", "values": {"electron_phonon_coupling_lambda": 0.36, "lambda_by_the_element_that_moves": {"Y": 0.05, "Hf": 0.07, "Pd": 0.19, "Al": 0.06}, "three_lowest_branches_share_of_lambda_percent": 25, "most_strongly_coupled_share_of_the_zone_that_gives_half_of_lambda_percent": 46, "superconducting_temperature_K": 0.12, "superconducting_temperature_at_other_mu_star_K": {"0.10": 0.35, "0.16": 0}, "superconducting_temperature_anisotropic_K": 0.13, "superconducting_temperature_by_mcmillans_formula_K": 0.14, "superconducting_temperature_by_allen_and_dynes_formula_K": 0.14, "superconducting_gap_meV": 0.018, "london_penetration_depth_nm": 50, "coherence_length_nm": 4200, "sommerfeld_coefficient_with_phonon_enhancement_mJ_per_K2_per_mol_of_formula_units": 15, "states_of_both_spins_at_fermi_level_per_eV_per_atom": 0.59, "plasma_energy_eV": 4.6, "root_mean_square_fermi_speed_1e6_m_per_s": 0.49, "coupling_weighted_logarithmic_mean_phonon_energy_meV": 14, "coupling_weighted_root_mean_square_phonon_energy_meV": 18, "lambda_times_mean_square_phonon_energy_meV2": 120, "phonon_energy_below_which_half_of_lambda_lies_meV": 15, "highest_phonon_energy_meV": 39}, "measured": ["Measured on Pd2Hf0.5Y0.5Al (alloy, Heusler, Fm-3m): superconducting temperature 2.9 K (polycrystal, transition midpoint, resistivity)."], "structure": {"cell": {"a": 4.301, "c": 8.879}, "sites": [["Y", "1a", 0, 0, 0], ["Hf", "1d", "1/3", "2/3", 0.5], ["Pd", "2g", 0, 0, 0.344], ["Pd", "2h", "1/3", "2/3", 0.1798], ["Al", "2i", "2/3", "1/3", 0.2626]], "relaxed_in": "r²SCAN", "starting_structure": "a calculated one from the Open Quantum Materials Database"}, "ground_state": {"method": "r²SCAN", "program": "dft", "energy_above_hull_meV_per_atom": 11, "magnetic_order": "none"}, "notes_on_the_results": {"notes": ["The values aren't for the structure given, but for the one to which it relaxes again in PBEsol without spin–orbit coupling, where its volume is 2.0% smaller.", "The anisotropic transition temperature is from equations that let the gap vary over the Fermi surface, and follow the density of states away from the Fermi level. At a quarter of that temperature, the middle 90% of the states at the Fermi level have gaps of 0.015 to 0.022 meV, a spread of 40% of their mean. With a transition under 1 K, that spread is unsure, and isn't among the values.", "With an eighth of the points on the mesh for the Fermi surface, λ comes out within 1%, and the transition within 0.1 K. The full mesh's density of states is within 3% of the converged one. The phonons' own mesh wasn't refined. At q = (0.5, 0, 0) and q = (0.5, 0, 0.5) in the reciprocal axes of the cell that is given, where a distortion would double the primitive cell, the phonons are merely interpolated, so an instability there could be missed."]}, "run_times": {"this_property": ["PBEsol single point, 2 runs (8 atoms): 6 s (81 k-points) and 19 s (864 k-points) on 4 vCPUs (Intel Xeon).", "PBEsol relaxation (8 atoms, 405 k-points, 5 steps): 20 s on 4 vCPUs (Intel Xeon).", "PBEsol+SOC DFPT electron–phonon coupling with its ground state, Boltzmann resistivity and Eliashberg equations (8 atoms, 486 k-points, 18-point q-mesh, 9,216-point fine k- and q-mesh): 78 min on 60 vCPUs (Intel Xeon).", "Together these used 78 vCPU-hours."]}}